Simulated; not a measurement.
{"formula": "Sc6C2NS3", "space_group": "C2/m", "property": "surface energy and work function", "of": {"face": "(0 0 1)", "termination": "half a plane of S, with 3 Sc at 1.72 Å beneath it as cut"}, "method": {"name": "r²SCAN on a slab", "program": "dft", "known_error": "In our r²SCAN tests, work functions were 0.2 eV too low on average and up to 0.7 (37 faces of 16 crystals), and five elements' mean surface energies within 21% of measurement; compounds' are untested."}, "notes": ["The surface stress is rough: in our test on one face of a metal, it went from 0.8 to 1.9 N/m with the mesh and the thickness.", "The cut leaves half of one plane on each side, and a face that ends in a whole plane can have very different values.", "The cut breaks 29.5 Sc–S (2.62 Å) bonds per nm², for the two new faces together.", "The slab is bare and stoichiometric. A learned potential (PET-OMat) chose its cut and starting positions, from which r²SCAN relaxed it. A reconstruction may have been missed, and no other thickness was tried."], "values": {"surface_energy_J_per_m2": 1.57, "work_function_eV": 5.16, "tensile_surface_stress_averaged_over_directions_N_per_m": 0.6, "outer_atoms_move_out_from_slab_middle_A": {"S": -0.08}}, "structure": {"cell": {"a": 5.931, "b": 10.272, "c": 6.187, "beta": 108.62}, "sites": [["Sc", "4i", 0.2643, 0, 0.7926], ["Sc", "8j", 0.2356, 0.1667, 0.2071], ["C", "4g", 0, 0.3332, 0], ["N", "2a", 0, 0, 0], ["S", "2d", 0, 0.5, 0.5], ["S", "4h", 0, 0.1667, 0.5]], "relaxed_in": "r²SCAN", "starting_structure": "a calculated one from the Alexandria database", "slab": {"atoms": 48, "thickness_A": 11.7, "surface_cell": {"a": 5.93, "b": 10.27, "gamma": 90.0}}}, "ground_state": {"method": "r²SCAN", "program": "dft", "energy_above_hull_meV_per_atom": 4, "magnetic_order": "none"}, "run_times": {"this_property": ["The learned potential PET-OMat, first guess at the structure, which DFT may not use (12 atoms): 13 s on 4 vCPUs (AMD EPYC).", "The learned potential PET-OMat, screening and relaxations of candidate slabs, 3 runs (at most 112 atoms): from 25 s (1 face) to 5.6 min (17 faces) on 16 vCPUs (AMD EPYC), summing to 7.3 min.", "r²SCAN relaxation in a fixed cell, 3 runs (cell with vacuum): from 37 s (60 atoms, 20 k-points, 6 steps) to 90 s (60 atoms, 24 k-points, 6 steps) on 16 vCPUs, summing to 3.3 min.", "r²SCAN single point, 6 runs: from 20 s (12 atoms, 1,296 k-points) to 93 s (60 atoms, 48 k-points, cell with vacuum) on 16 vCPUs, summing to 5.2 min.", "Together these used 4.2 vCPU-hours.", "These runs were for 3 cuts of its faces together."]}}